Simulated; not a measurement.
{"material": "amorphous SiO₂/largely crystalline HfO₂ with an oxide layer of 75% Y and 25% Li", "family": "dipole layers between amorphous silica and largely crystalline hafnia", "design": {"dopant": "Li", "codopant": "Y", "share": 75}, "added_cations_1e14_per_cm2": {"Li": 1.81, "Y": 5.44}, "method": "Learned potentials made this structure. NEP89 quenched the two films, and PET-MAD relaxed them, and then, with every mass set to 25 u, melted the middle of the stack at 5000 K, held it at 3200 K for 4.5 ps, cooled it to 1400 K in 9 ps and then to 100 K, and relaxed it. r²SCAN at 500 eV (PAW, Γ point, dipole correction) then relaxed it for up to 12 steps, towards 0.12 eV/Å. Atoms tagged 0 stayed where the potentials put them, and those tagged 2 moved as one body. The undoped stacks' and crystalline oxides' values were calculated beforehand in the DFT code, with the same PAW files. A threshold shift is the vacuum step of a blank, which is the same stack with a layer of HfO₂, less this stack's.", "check_against_measurements": "This method missed its check: for six elements, differences between mean shifts were 0.32 V off, where 0.25 was allowed and predicting no change gives 0.44. That supports a large change's direction, and not its size. The other quantities are unchecked. No measured shift was compared for Li. Measured with Y alone, in other stacks: −0.14 V for 0.1 nm of its oxide, and −0.22 V for 0.7 nm (Zheng et al., IEEE Transactions on Electron Devices, 2022).", "limits": "There is no silicon channel, gate metal or fixed charge, and the layer was put at the interface by hand. The potentials have no explicit long-range electrostatics. PET-MAD's energies favour large dipoles more than r²SCAN's do, so it probably exaggerates differences between layers. The slab's free faces can set its gap. The melt's height is fixed by an assumed volume for each oxide, which the added thickness mostly repeats.", "note": "This is one small glass. Its step scatters from glass to glass by 0.6 to 1.2 V, depending on the layer, so only the mean of many is a prediction. A state's shares are as the DFT code divides it among the atoms, and another division would give other shares.", "zero_of_the_shifts": "The blank only adds HfO₂ to HfO₂, which should shift nothing, yet its vacuum step lies 0.26 ± 0.05 V from that of the stack with no layer, for an unknown cause. So the zero of these shifts is unsure by about that much, and those from the blank were mostly more negative than the measured ones.", "threshold_shift_of_all_cells_V": {"mean": -0.529, "standard_error": 0.073, "cells": 128, "mean_from_the_stack_with_no_layer": -0.265}, "r2SCAN": {"vacuum_step_hafnia_less_silica_eV": -0.395, "slab_gap_eV": 4.23, "highest_filled_state_shares": {"O": 0.95, "Si": 0.01, "Hf": 0.03, "Y": 0.01, "Li": 0.0}, "lowest_empty_state_shares": {"O": 0.42, "Si": 0.0, "Hf": 0.55, "Y": 0.03, "Li": 0.0}, "threshold_shift_V": -0.555, "largest_force_left_eV_per_angstrom": 0.118, "dopants": {"Li": {"effective_coordination_number": 3.28, "oxygen_bond_angstrom": 2.07, "share_of_its_oxygens_on_Si": 0.86, "share_of_its_oxygens_on_Hf": 0.29}, "Y": {"effective_coordination_number": 5.11, "oxygen_bond_angstrom": 2.272, "share_of_its_oxygens_on_Si": 0.56, "share_of_its_oxygens_on_Hf": 0.63}}, "Si_O_Si_bridges": 38, "oxygens_on_one_Si": 19, "O_O_bonds": 0}, "structure_from_the_learned_potentials": {"cell_angstrom": [10.5, 10.5, 28.0], "elements": "O O O O Si O O Si O O O Si O O Si O O Si O O O O O O O O O O Si O Si O Si O O Si O Si O O O O Si O Si O O Si O O Si Si Si O O Si O O O O O Si Si O Si Si O Si Si Si O O O O O O O O O O Hf Hf Hf Hf Hf O Hf O O Hf Hf O O O O O O O O Hf O O O Hf Hf O Hf O O Hf Hf O Hf O O Hf O O O O O O Hf O O Hf Hf Hf O O Hf Hf Hf O Hf O O O O O O O O O Y O Y Li Y O Y O Li O O Y O O O Y O O", "tags": "010000101011000010001100101101100111011101101010101010001111111000110110212121212221211122121222221122121221111222212111122112112111222211111221111111111111111111", "positions_angstrom": [[1.927, 1.31, 7.408], [6.352, 0.123, 15.36], [3.949, 4.829, 5.636], [0.362, 1.265, 5.287], [1.901, 1.433, 5.775], [4.692, 8.739, 5.152], [7.339, 7.63, 11.692], [2.369, 4.428, 5.766], [2.637, 3.491, 10.087], [0.579, 6.617, 7.21], [1.114, 10.174, 14.254], [4.548, 6.424, 15.748], [9.398, 4.539, 6.987], [5.057, 4.369, 7.837], [8.849, 8.543, 5.832], [2.846, 0.21, 5.26], [1.229, 0.43, 9.802], [0.757, 1.27, 8.524], [10.086, 7.746, 5.111], [2.122, 8.178, 5.631], [0.496, 3.726, 11.752], [8.859, 5.398, 11.476], [7.41, 8.107, 5.199], [7.438, 3.297, 8.213], [6.769, 0.681, 11.18], [5.612, 6.641, 6.446], [4.859, 8.007, 9.401], [2.681, 8.839, 10.431], [5.364, 5.053, 6.406], [0.848, 6.548, 11.303], [3.968, 3.055, 10.96], [6.166, 9.104, 7.27], [8.04, 3.655, 6.736], [3.818, 3.939, 12.288], [0.289, 5.009, 9.409], [9.353, 8.443, 8.908], [9.86, 1.13, 7.719], [1.041, 3.616, 10.276], [5.347, 3.253, 10.098], [0.337, 2.649, 9.237], [2.357, 2.89, 5.213], [8.567, 9.631, 9.64], [7.301, 6.029, 11.406], [6.804, 4.389, 5.925], [10.033, 6.075, 10.606], [1.598, 4.3, 7.222], [4.868, 9.444, 11.61], [5.981, 8.136, 5.963], [4.097, 1.452, 11.259], [1.528, 5.65, 5.012], [5.24, 0.35, 10.874], [9.491, 1.085, 6.132], [6.186, 4.144, 9.047], [8.904, 10.156, 5.68], [3.611, 9.394, 7.458], [0.962, 7.053, 5.693], [9.582, 7.604, 18.573], [0.444, 9.34, 11.752], [9.174, 6.994, 9.605], [0.449, 8.696, 9.064], [6.742, 5.411, 9.914], [5.458, 1.436, 15.74], [4.105, 8.202, 10.861], [8.875, 8.168, 7.406], [4.966, 9.235, 8.349], [0.256, 5.11, 7.725], [3.919, 6.927, 11.766], [0.518, 8.928, 13.405], [3.306, 9.262, 5.859], [1.216, 9.393, 10.309], [5.253, 0.095, 9.215], [8.444, 2.309, 5.912], [2.727, 6.46, 22.926], [5.007, 7.94, 15.463], [2.722, 1.211, 22.929], [3.732, 6.325, 17.153], [6.224, 8.9, 22.985], [10.062, 2.514, 18.573], [4.472, 1.25, 20.975], [4.445, 3.869, 16.749], [9.725, 5.089, 21.455], [4.475, 2.503, 22.559], [0.976, 7.752, 22.557], [9.885, 3.623, 16.754], [7.973, 7.753, 22.556], [9.97, 1.898, 15.512], [0.735, 6.304, 18.879], [9.879, 0.044, 19.308], [7.974, 1.253, 20.974], [0.975, 2.502, 22.558], [1.276, 1.549, 18.831], [2.725, 8.901, 22.988], [1.216, 0.34, 17.204], [0.976, 3.974, 21.169], [0.971, 1.252, 20.973], [2.725, 3.652, 22.986], [9.723, 6.457, 22.927], [7.972, 6.502, 20.972], [3.051, 2.539, 18.772], [1.844, 1.253, 15.372], [6.223, 6.459, 22.927], [9.725, 3.648, 22.98], [10.198, 8.71, 16.11], [2.727, 10.339, 21.46], [0.171, 9.193, 17.909], [6.224, 1.21, 22.929], [6.224, 5.089, 21.456], [1.737, 8.028, 18.438], [0.794, 5.253, 17.173], [7.936, 6.327, 18.742], [4.489, 0.844, 18.813], [7.974, 9.226, 21.169], [6.225, 10.339, 21.459], [9.725, 8.897, 22.98], [6.225, 3.651, 22.984], [8.188, 1.173, 18.685], [4.472, 6.5, 20.97], [9.623, 5.202, 19.421], [1.509, 2.891, 16.723], [2.694, 0.01, 19.42], [6.455, 4.889, 18.964], [4.474, 3.974, 21.17], [4.474, 7.751, 22.557], [7.655, 8.068, 15.402], [6.216, 2.741, 15.104], [7.975, 2.503, 22.558], [6.364, 8.948, 16.658], [6.422, 4.031, 17.084], [4.475, 9.224, 21.17], [2.561, 5.346, 19.313], [10.13, 2.781, 13.56], [2.783, 4.261, 17.575], [9.726, 10.339, 21.457], [0.978, 9.225, 21.17], [2.725, 5.088, 21.457], [7.974, 3.975, 21.168], [4.62, 9.589, 17.783], [6.43, 7.636, 18.25], [6.366, 0.344, 19.418], [8.144, 10.239, 17.315], [9.05, 1.112, 13.123], [9.725, 1.207, 22.93], [0.974, 6.5, 20.972], [8.378, 5.335, 16.98], [8.879, 10.452, 15.149], [5.973, 5.551, 15.684], [9.453, 6.878, 15.215], [7.362, 0.577, 9.264], [4.028, 7.711, 18.808], [5.604, 1.752, 17.365], [5.271, 4.263, 13.89], [1.063, 7.462, 13.832], [6.403, 7.48, 13.881], [6.568, 5.359, 12.67], [1.508, 2.446, 13.857], [2.342, 5.904, 12.755], [9.785, 4.43, 14.746], [9.378, 8.812, 13.605], [7.988, 2.747, 17.358], [8.301, 9.721, 11.808], [3.865, 1.27, 15.398], [3.687, 5.734, 14.541]]}, "structure_after_r2SCAN": {"cell_angstrom": [10.5, 10.5, 28.0], "elements": "O O O O Si O O Si O O O Si O O Si O O Si O O O O O O O O O O Si O Si O Si O O Si O Si O O O O Si O Si O O Si O O Si Si Si O O Si O O O O O Si Si O Si Si O Si Si Si O O O O O O O O O O Hf Hf Hf Hf Hf O Hf O O Hf Hf O O O O O O O O Hf O O O Hf Hf O Hf O O Hf Hf O Hf O O Hf O O O O O O Hf O O Hf Hf Hf O O Hf Hf Hf O Hf O O O O O O O O O Y O Y Li Y O Y O Li O O Y O O O Y O O", "tags": "010000101011000010001100101101100111011101101010101010001111111000110110212121212221211122121222221122121221111222212111122112112111222211111221111111111111111111", "positions_angstrom": [[1.927, 1.31, 7.408], [6.652, -0.232, 15.15], [3.949, 4.829, 5.636], [0.362, 1.265, 5.287], [1.901, 1.433, 5.775], [4.692, 8.739, 5.152], [7.312, 7.531, 11.672], [2.369, 4.428, 5.766], [2.663, 3.453, 9.99], [0.579, 6.617, 7.21], [1.256, 9.9, 14.077], [4.82, 6.125, 15.613], [9.398, 4.539, 6.987], [5.057, 4.369, 7.837], [8.849, 8.543, 5.832], [2.846, 0.21, 5.26], [1.262, 0.437, 9.8], [0.757, 1.27, 8.524], [10.086, 7.746, 5.111], [2.122, 8.178, 5.631], [0.587, 3.629, 11.734], [8.923, 5.389, 11.438], [7.41, 8.107, 5.199], [7.438, 3.297, 8.213], [6.76, 0.656, 11.205], [5.612, 6.641, 6.446], [4.949, 7.972, 9.356], [2.77, 8.81, 10.251], [5.364, 5.053, 6.406], [0.985, 6.411, 11.226], [3.974, 2.983, 10.877], [6.166, 9.104, 7.27], [8.04, 3.655, 6.736], [3.867, 3.856, 12.204], [0.283, 4.974, 9.386], [9.396, 8.475, 8.887], [9.86, 1.13, 7.719], [1.075, 3.597, 10.239], [5.364, 3.174, 10.039], [0.32, 2.636, 9.234], [2.357, 2.89, 5.213], [8.6, 9.641, 9.638], [7.332, 5.941, 11.378], [6.804, 4.389, 5.925], [10.107, 6.07, 10.592], [1.598, 4.3, 7.222], [4.867, 9.397, 11.584], [5.981, 8.136, 5.963], [4.069, 1.39, 11.21], [1.528, 5.65, 5.012], [5.24, 0.309, 10.871], [9.491, 1.085, 6.132], [6.19, 4.113, 9.03], [8.904, 10.156, 5.68], [3.611, 9.394, 7.458], [0.962, 7.053, 5.693], [9.903, 7.17, 18.324], [0.554, 9.141, 11.615], [9.28, 7.046, 9.624], [0.493, 8.764, 8.918], [6.78, 5.362, 9.881], [5.728, 1.075, 15.484], [4.155, 8.152, 10.794], [8.875, 8.168, 7.406], [4.966, 9.235, 8.349], [0.256, 5.11, 7.725], [3.96, 6.866, 11.666], [0.618, 8.675, 13.234], [3.306, 9.262, 5.859], [1.298, 9.363, 10.195], [5.264, 0.084, 9.211], [8.444, 2.309, 5.912], [3.065, 6.046, 22.695], [5.269, 7.64, 15.35], [3.061, 0.797, 22.698], [4.069, 5.937, 17.037], [6.562, 8.486, 22.754], [10.335, 2.058, 18.4], [4.81, 0.836, 20.744], [4.684, 3.494, 16.378], [10.063, 4.675, 21.224], [4.813, 2.089, 22.328], [1.314, 7.338, 22.326], [10.151, 3.261, 16.639], [8.312, 7.339, 22.325], [10.259, 1.572, 15.373], [1.071, 5.894, 18.664], [10.206, -0.398, 19.086], [8.312, 0.839, 20.743], [1.313, 2.088, 22.326], [1.616, 1.155, 18.587], [3.063, 8.487, 22.757], [1.535, -0.079, 16.975], [1.314, 3.56, 20.938], [1.309, 0.838, 20.742], [3.063, 3.238, 22.755], [10.061, 6.043, 22.696], [8.31, 6.088, 20.741], [3.403, 2.158, 18.564], [2.108, 0.904, 15.171], [6.561, 6.045, 22.696], [10.063, 3.234, 22.749], [10.444, 8.367, 15.926], [3.065, 9.925, 21.229], [0.517, 8.78, 17.704], [6.562, 0.796, 22.698], [6.562, 4.675, 21.225], [2.064, 7.612, 18.218], [1.142, 4.842, 16.963], [8.249, 5.934, 18.542], [4.814, 0.48, 18.597], [8.312, 8.812, 20.938], [6.563, 9.925, 21.228], [10.063, 8.483, 22.749], [6.563, 3.237, 22.752], [8.53, 0.798, 18.512], [4.81, 6.086, 20.739], [9.954, 4.767, 19.169], [1.781, 2.449, 16.638], [3.008, -0.373, 19.185], [6.737, 4.483, 18.746], [4.812, 3.56, 20.938], [4.812, 7.337, 22.326], [7.895, 7.673, 15.288], [6.48, 2.378, 14.84], [8.313, 2.089, 22.326], [6.682, 8.619, 16.537], [6.684, 3.658, 16.867], [4.813, 8.81, 20.939], [2.88, 4.92, 19.107], [10.363, 2.498, 13.455], [3.099, 3.861, 17.365], [10.064, 9.925, 21.226], [1.316, 8.811, 20.939], [3.063, 4.674, 21.225], [8.312, 3.561, 20.937], [4.932, 9.214, 17.615], [6.757, 7.265, 18.097], [6.69, -0.019, 19.188], [8.413, 9.883, 17.136], [9.221, 0.875, 12.995], [10.063, 0.793, 22.698], [1.312, 6.086, 20.741], [8.632, 4.945, 16.789], [9.15, 10.163, 15.03], [6.225, 5.227, 15.508], [9.673, 6.537, 15.063], [7.402, 0.605, 9.332], [4.353, 7.349, 18.648], [5.839, 1.411, 17.11], [5.397, 3.942, 13.79], [1.153, 7.217, 13.697], [6.608, 7.162, 13.802], [6.625, 5.2, 12.61], [1.755, 2.166, 13.715], [2.501, 5.737, 12.69], [10.034, 4.099, 14.646], [9.489, 8.58, 13.437], [8.255, 2.371, 17.174], [8.272, 9.62, 11.803], [4.138, 0.881, 15.121], [3.884, 5.51, 14.428]]}, "run_times": ["melt and quench of 2 cells with the learned potential PET-MAD, 64 runs (162 atoms): 1,920 to 5,790 s each on 4 vCPUs (AMD EPYC, Intel Xeon).", "r²SCAN relaxation, 128 runs (162 atoms): 92 to 1,271 s each on 16 vCPUs (AMD EPYC, Intel Xeon).", "HSE06 single point, 4 runs (162 atoms): 438 to 804 s each on 16 vCPUs (AMD EPYC, Intel Xeon)."]}